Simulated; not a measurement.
{"formula": "SbCl2F5", "space_group": "P-1", "property": "refractive index and optical absorption", "method": {"name": "r²SCAN+rVV10 by independent particles, moved to HSE06's gap, without excitons, local fields, phonons or spin–orbit coupling", "program": "dft", "known_error": "In our tests on 54 crystals with direct gaps over 1.2 eV, it missed the refractive index measured below the gap by 3% on average, while Abbe numbers were about a quarter too high, and absorption near the edge was often only half the measured."}, "notes": ["Local fields would lower the index and the absorption most for light polarised perpendicular to its chains. If p, d or f levels of Sb form a band edge, spin–orbit coupling mixes them, which can brighten a weak or forbidden transition, though not one that parity forbids, and can shrink the spread between polarisations.", "The onsets share the error of HSE06's gap. In our tests on 31 oxides and halides of Zn, Cd, Ga, In, Ge, Sn or Sb, HSE06's gap was nearly always narrower than the measured one, by 0.55 eV on average.", "The remaining notes are on the crystal's structure and ground state.", "The gap of a halide in r²SCAN+rVV10 is typically 25 to 35% too narrow, by our tests."], "structure": {"cell": {"a": 4.041, "b": 6.315, "c": 6.211, "alpha": 99.54, "beta": 89.97, "gamma": 85.64}, "sites": [["Sb", "1a", 0, 0, 0], ["Cl", "2i", 0.3997, 0.5339, 0.3619], ["F", "1d", 0.5, 0, 0], ["F", "2i", 0.0347, 0.7114, 0.0296], ["F", "2i", 0.0099, 0.9233, 0.6992]], "relaxed_in": "r²SCAN+rVV10", "starting_structure": "a calculated one from the Alexandria database"}, "values": {"refractive_index_at_long_wavelengths": 1.52, "electronic_permittivity": 2.32, "refractive_index_at_589_nm": 1.54, "refractive_index_at_589_nm_by_polarisation": {"at 22° from a": 1.46, "at 21° from b": 1.49, "at 24° from c": 1.66}, "birefringence_at_long_wavelengths": 0.192, "birefringence_at_589_nm": 0.203, "abbe_number": 40, "onset_of_direct_absorption_at_1_per_μm_eV": 4.32, "onset_above_band_gap_eV": 1.36, "onset_of_direct_absorption_at_10_per_μm_eV": 6.99, "direct_absorption_at_589_nm_per_μm": 0, "efficiency_of_an_ideal_solar_cell_0.5_μm_thick_by_direct_absorption_percent": 1.9}, "ground_state": {"method": "r²SCAN+rVV10", "program": "dft", "energy_above_hull_meV_per_atom": 40, "magnetic_order": "none"}, "notes_on_the_results": {"notes": ["Every transition is moved up by 0.95 eV, which makes the least direct gap 3.03 eV, as in HSE06. The band gap in HSE06 is 2.96 eV, and without phonons nothing is absorbed between the two.", "The transition across r²SCAN+rVV10's least direct gap, at Γ, is forbidden or nearly so: its Kane energy 2|p|²/m is under 0.01 eV. No transition at that point up to 3.0 eV higher has a mean Kane energy of 1 eV.", "Direct absorption that is under 1 per μm, but can still matter in a thick piece, begins at the least direct gap of 3.03 eV.", "Some polarisation reaches 1 per μm at 3.09 eV, and each has done so by 4.62 eV. But they don't all reach it at once until 6.31 eV.", "Up to 10 eV, the mean ε₂, smoothed by 0.1 eV, has peaks of 1.2 at 7.6 eV, 2.3 at 8.4 eV, 1.9 at 9.0 eV and 3.2 at 9.6 eV.", "Sunlight (AM1.5G) offers 2.1 mA/cm² above the band gap of 2.96 eV, of which a film 500 nm thick on a mirror, with no reflection at its front, absorbs 0.8 by direct transitions. With only the radiative loss of a perfect absorber with that gap, a film's efficiency would be 1.9%."]}, "run_times": {"this_property": ["HSE06 single point with band energies (8 atoms, 64 k-points, bands at 1 k-point): 20 s on 16 vCPUs (Intel Xeon).", "r²SCAN+rVV10 single point with independent-particle optics (8 atoms, 112 k-points, 63 bands, k·p interpolation between the k-points): 52 s on 4 vCPUs (Intel Xeon).", "r²SCAN+rVV10 single point with independent-particle optics (8 atoms, 112 k-points, 1 k-point for the optics, 14 empty bands): 32 s on 4 vCPUs (Intel Xeon).", "Together these used 11 vCPU-minutes."]}}